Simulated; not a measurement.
{"formula": "CoAuAl2", "space_group": "P4/mmm", "property": "magnetic ground state among collinear orders", "method": {"name": "r²SCAN", "program": "dft", "known_error": "On metals of V to Ni other than oxides and halides in our tests, it told rightly whether a magnet has a net moment or is an antiferromagnet in 82 of 96, made strong magnets' net moments 14% too large on average, and gave moments to 13 of 22 that have no magnetic order. Its competing phases and elements may have used any of our builds. Put on one zero, their energies agreed within 0.13 meV per atom in nine of ten, but about one magnetic run in fifty ended in another state."}, "notes": ["The moments are spins alone, and a site's is that within a sphere whose radius is about 0.4 of its atom's shortest bond.", "The values with spin–orbit coupling rest on a further run, with no atom moved and the spins started along c. All the others leave it out.", "r²SCAN puts the magnetic metals Cr, Fe and Co too low in energy beside many of their compounds, so one that has been made can seem unstable, most of all where that element is among its competing phases.", "Plain r²SCAN's moments in the antiferromagnetic metals that we tested were about right where the measured ones are large, but 1 to 2 μB too high where those are about 2 μB or less. Plain r²SCAN also gives moments, small or large, to many metals that have no magnetic order."], "caution": "Some of these results are doubtful; see the notes after them.", "structure": {"cell": {"a": 3.023, "c": 6.007}, "sites": [["Co", "1a", 0, 0, 0], ["Au", "1b", 0, 0, 0.5], ["Al", "2h", 0.5, 0.5, 0.2192]], "relaxed_in": "r²SCAN", "starting_structure": "a calculated one from the Alexandria database"}, "values": {"magnetic_order": "antiferromagnetic", "kind_of_order_is_decided_in_this_method": true, "net_moment_μB_per_formula_unit": 0.0, "site_moments_μB": {"Co": [1.14, -1.14]}, "with_spin_orbit": {"sizes_of_spin_moments_μB": {"Co": 1.15}}, "without_it_on_the_same_k_points": {"sizes_of_spin_moments_μB": {"Co": 1.15}}, "list_of_orders": [{"order": "the ground state's order (spins opposed in none of the Co–Co pairs at 3.02 Å, all at 6.01 Å and none at 6.05 Å)", "energy_meV_per_magnetic_atom": -21}, {"order": "parallel spins", "energy_meV_per_magnetic_atom": 0}, {"order": "spins opposed in half of the Co–Co pairs at 3.02 Å, all at 6.01 Å and none at 6.05 Å", "energy_meV_per_magnetic_atom": 101}, {"order": "spins opposed in half of the Co–Co pairs at 3.02 Å, none at 6.01 Å and none at 6.05 Å", "energy_meV_per_magnetic_atom": 105}]}, "ground_state": {"method": "r²SCAN", "program": "dft", "energy_above_hull_meV_per_atom": 60}, "notes_on_the_results": {"notes": ["By their coarse meshes of k-points, the list's energies can be several meV off.", "The crystal's relaxation began in space group Pmma with 8 atoms in the primitive cell, and ended within 0.03 Å of the higher symmetry of space group P4/mmm.", "Spins are parallel out to 4.27 Å, and opposed in all of the Co–Co pairs at 6.01 Å and in none at 6.05 Å. The spins form alternating (001) layers, 6.0 Å apart.", "This is the lowest state found from 24 collinear starts. The list's distances and energies, per Co, are from rougher runs with fewer k-points, on one structure close to the final one. With the two compared states relaxed and with the full k-points, this state lies 17.3 meV per Co below parallel spins."]}}